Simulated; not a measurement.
{"material": "amorphous Dy₀.₇Al₀.₃O₁.₅ on 4H-SiC", "family": "amorphous insulators on GaN and silicon carbide", "design": {"channel": "4H-SiC", "host": "Dy", "guest": "Al", "share": 0.3, "nitrogen": 0}, "what": "one periodic stack of amorphous Dy₀.₇Al₀.₃O₁.₅ and 4H-SiC(0001), with two interfaces", "formula": "Al12Dy28C120H24O72Si120", "method": "Quenched from the melt with the learned potential PET-MAD, and partly relaxed in r²SCAN (our DFT code) with the channel's inner planes held. The barriers use this stack's line-up, HSE06 edges for the channel, and dielectric-dependent PBE0 edges for the vibrating glass. The channel is two mirrored halves, whose backs are capped with hydrogen and face each other across a gap.", "check_against_measurements": {"summary": "Barriers for holes were compared with 18 photoemission values from three groups, mostly of simple oxides on GaN. A change of insulator within one group's values was 0.63 eV off, against 1.03 eV for predicting no change, but among the metal oxides alone it was hardly better than predicting no change. Barriers for electrons failed the same check (1.6 eV off, no better than no change), and oxynitrides, the interface's own dipole and the other properties are unchecked.", "properties": {"barrier for holes": {"bar": "missed, with an error in a change of 0.63 eV, where 0.5 was allowed and predicting no change gives 1.03", "least_change_taken_as_resolved": "0.65 eV"}}, "failed": {"barrier for electrons": "an error in a change of 1.63 eV, against a bar of 0.50 and 1.60 for predicting no change"}}, "known_limit": "Against 12 measured cases on GaN and SiC, ten of this method's conduction edges were within about 0.8 eV, as often high as low. MgO's was about 3 eV too low, and that of an oxide of Al and Ti 1.5 eV too high. So a change in the barrier for electrons between insulators was no better than predicting none. Where our DFT code holds a lanthanide's 4f shell in the core, it uses pslibrary's PAW files with an added f projector. That projector was set by agreement with VASP, so a repeat in VASP isn't wholly independent.", "caveats": ["The learned potential treated Dy as Y. DFT has Dy with its 4f shell in the core, so the edges leave out any 4f levels.", "By our own rule, a cell is partly crystallised if its cations' strongest Bragg peak is over half a perfect crystal's. Glassy ones have 0.15 to 0.4 of it, and some lie between.", "The hybrid's gaps of these glasses can miss those of real films by about 2 eV either way. Silica's is 9.9 eV against a measured 8.9 (Afanas'ev and Stesmans, 2000), and MgO's barriers on GaN are 2.3 eV for holes and 0.1 for electrons, against a measured 1.2 and 2.8 (Supardan and colleagues, 2019)."], "quench_ps": 13.8, "partly_crystallised": false, "strongest_bragg_peak_of_the_cations": 0.179, "barriers_ev": {"electrons": 0.266, "holes": 2.625}, "r2scan_gap_at_one_k_point_ev": 2.221, "largest_force_left_ev_angstrom": 0.463, "structure_from_learned_potential": {"lattice_angstrom": [[9.228, 5.328, 0.0], [-9.228, 5.328, 0.0], [0.0, 0.0, 46.342]], "sites_fractional": [["Si", 0.0027, 0.5026, 0.5933], ["Si", 0.1722, 0.839, 0.5904], ["Si", 0.0019, 0.0015, 0.5912], ["Si", 0.1668, 0.3343, 0.5898], ["Si", 0.3272, 0.6625, 0.5909], ["Si", 0.3388, 0.1689, 0.5906], ["Si", 0.4958, 0.5003, 0.5912], ["Si", 0.6649, 0.8332, 0.5935], ["Si", 0.5013, 0.9993, 0.5921], ["Si", 0.6687, 0.3359, 0.5901], ["Si", 0.8374, 0.6716, 0.5925], ["Si", 0.8379, 0.1716, 0.5931], ["C", 0.1646, 0.6675, 0.5775], ["C", 0.3389, 0.0035, 0.5772], ["C", 0.1681, 0.1667, 0.5774], ["C", 0.3317, 0.4997, 0.5769], ["C", 0.4993, 0.8314, 0.5787], ["C", 0.5021, 0.3364, 0.5772], ["C", 0.6683, 0.6688, 0.5792], ["C", 0.8331, 0.001, 0.5796], ["C", 0.6693, 0.1672, 0.5784], ["C", 0.8371, 0.5047, 0.5787], ["C", 0.0011, 0.8357, 0.578], ["C", 0.0006, 0.3363, 0.5782], ["Si", 0.1659, 0.6663, 0.5371], ["Si", 0.3347, 0.0006, 0.5369], ["Si", 0.1668, 0.1664, 0.5368], ["Si", 0.333, 0.4999, 0.5366], ["Si", 0.5, 0.833, 0.5375], ["Si", 0.5002, 0.3338, 0.5368], ["Si", 0.6671, 0.6673, 0.5377], ["Si", 0.8328, 0.0001, 0.5378], ["Si", 0.6671, 0.1664, 0.5374], ["Si", 0.8346, 0.5014, 0.5375], ["Si", 0.9997, 0.8334, 0.5371], ["Si", 0.9997, 0.3341, 0.5373], ["C", 0.1667, 0.5, 0.5235], ["C", 0.3333, 0.8333, 0.5235], ["C", 0.1667, 1.0, 0.5235], ["C", 0.3333, 0.3333, 0.5235], ["C", 0.5, 0.6667, 0.5235], ["C", 0.5, 0.1667, 0.5235], ["C", 0.6667, 0.5, 0.5235], ["C", 0.8333, 0.8333, 0.5235], ["C", 0.6667, 1.0, 0.5235], ["C", 0.8333, 0.3333, 0.5235], ["C", 0.0, 0.6667, 0.5235], ["C", 0.0, 0.1667, 0.5235], ["Si", 0.1667, 0.5, 0.4827], ["Si", 0.3333, 0.8333, 0.4827], ["Si", 0.1667, 1.0, 0.4827], ["Si", 0.3333, 0.3333, 0.4827], ["Si", 0.5, 0.6667, 0.4827], ["Si", 0.5, 0.1667, 0.4827], ["Si", 0.6667, 0.5, 0.4827], ["Si", 0.8333, 0.8333, 0.4827], ["Si", 0.6667, 1.0, 0.4827], ["Si", 0.8333, 0.3333, 0.4827], ["Si", 0.0, 0.6667, 0.4827], ["Si", 0.0, 0.1667, 0.4827], ["C", 0.1667, 0.6667, 0.4691], ["C", 0.3333, 0.0, 0.4691], ["C", 0.1667, 0.1667, 0.4691], ["C", 0.3333, 0.5, 0.4691], ["C", 0.5, 0.8333, 0.4691], ["C", 0.5, 0.3333, 0.4691], ["C", 0.6667, 0.6667, 0.4691], ["C", 0.8333, 0.0, 0.4691], ["C", 0.6667, 0.1667, 0.4691], ["C", 0.8333, 0.5, 0.4691], ["C", 0.0, 0.8333, 0.4691], ["C", 0.0, 0.3333, 0.4691], ["Si", 0.1667, 0.6667, 0.4283], ["Si", 0.3333, 0.0, 0.4283], ["Si", 0.1667, 0.1667, 0.4283], ["Si", 0.3333, 0.5, 0.4283], ["Si", 0.5, 0.8333, 0.4283], ["Si", 0.5, 0.3333, 0.4283], ["Si", 0.6667, 0.6667, 0.4283], ["Si", 0.8333, 0.0, 0.4283], ["Si", 0.6667, 0.1667, 0.4283], ["Si", 0.8333, 0.5, 0.4283], ["Si", 0.0, 0.8333, 0.4283], ["Si", 0.0, 0.3333, 0.4283], ["C", 1.0, 0.5, 0.4149], ["C", 0.1667, 0.8333, 0.4149], ["C", 0.0, 0.0, 0.4149], ["C", 0.1667, 0.3333, 0.4149], ["C", 0.3333, 0.6667, 0.4149], ["C", 0.3333, 0.1667, 0.4149], ["C", 0.5, 0.5, 0.4149], ["C", 0.6667, 0.8333, 0.4149], ["C", 0.5, 1.0, 0.4149], ["C", 0.6667, 0.3333, 0.4149], ["C", 0.8333, 0.6667, 0.4149], ["C", 0.8333, 0.1667, 0.4149], ["Si", 1.0, 0.5, 0.374], ["Si", 0.1667, 0.8333, 0.374], ["Si", 0.0, 0.0, 0.374], ["Si", 0.1667, 0.3333, 0.374], ["Si", 0.3333, 0.6667, 0.374], ["Si", 0.3333, 0.1667, 0.374], ["Si", 0.5, 0.5, 0.374], ["Si", 0.6667, 0.8333, 0.374], ["Si", 0.5, 1.0, 0.374], ["Si", 0.6667, 0.3333, 0.374], ["Si", 0.8333, 0.6667, 0.374], ["Si", 0.8333, 0.1667, 0.374], ["C", 0.1667, 0.6667, 0.3604], ["C", 0.3333, 0.0, 0.3604], ["C", 0.1667, 0.1667, 0.3604], ["C", 0.3333, 0.5, 0.3604], ["C", 0.5, 0.8333, 0.3604], ["C", 0.5, 0.3333, 0.3604], ["C", 0.6667, 0.6667, 0.3604], ["C", 0.8333, 0.0, 0.3604], ["C", 0.6667, 0.1667, 0.3604], ["C", 0.8333, 0.5, 0.3604], ["C", 0.0, 0.8333, 0.3604], ["C", 0.0, 0.3333, 0.3604], ["H", 0.1667, 0.6667, 0.3373], ["H", 0.3333, 0.0, 0.3373], ["H", 0.1667, 0.1667, 0.3373], ["H", 0.3333, 0.5, 0.3373], ["H", 0.5, 0.8333, 0.3373], ["H", 0.5, 0.3333, 0.3373], ["H", 0.6667, 0.6667, 0.3373], ["H", 0.8333, 0.0, 0.3373], ["H", 0.6667, 0.1667, 0.3373], ["H", 0.8333, 0.5, 0.3373], ["H", 0.0, 0.8333, 0.3373], ["H", 0.0, 0.3333, 0.3373], ["Si", 0.0015, 0.5018, 0.9992], ["Si", 0.1659, 0.835, 0.001], ["Si", 0.9971, 0.0004, 0.9992], ["Si", 0.161, 0.3346, 0.0014], ["Si", 0.3351, 0.6692, 0.9989], ["Si", 0.3293, 0.1697, 0.9993], ["Si", 0.4991, 0.5042, 1.0], ["Si", 0.6645, 0.8324, 0.9985], ["Si", 0.5011, 0.0056, 1.0], ["Si", 0.6679, 0.3409, 0.001], ["Si", 0.8312, 0.665, 0.9995], ["Si", 0.8352, 0.1729, 0.9989], ["C", 0.1681, 0.6691, 0.013], ["C", 0.3331, 0.0044, 0.0134], ["C", 0.164, 0.1679, 0.0137], ["C", 0.3321, 0.5016, 0.0132], ["C", 0.4998, 0.837, 0.0131], ["C", 0.497, 0.3354, 0.013], ["C", 0.6654, 0.6675, 0.0138], ["C", 0.8315, 0.0025, 0.0119], ["C", 0.6677, 0.1715, 0.013], ["C", 0.8356, 0.5022, 0.0141], ["C", 0.9979, 0.8339, 0.0133], ["C", 0.9975, 0.3352, 0.0146], ["Si", 0.1669, 0.6669, 0.054], ["Si", 0.3334, 0.0009, 0.0543], ["Si", 0.1662, 0.1666, 0.0543], ["Si", 0.3335, 0.5007, 0.0542], ["Si", 0.5, 0.8338, 0.0539], ["Si", 0.4991, 0.3336, 0.0542], ["Si", 0.6664, 0.6668, 0.0541], ["Si", 0.833, 0.0005, 0.0535], ["Si", 0.6673, 0.1675, 0.0541], ["Si", 0.8341, 0.5004, 0.0543], ["Si", 0.9993, 0.8332, 0.0541], ["Si", 0.999, 0.3334, 0.0546], ["C", 0.1667, 0.5, 0.0678], ["C", 0.3333, 0.8333, 0.0678], ["C", 0.1667, 1.0, 0.0678], ["C", 0.3333, 0.3333, 0.0678], ["C", 0.5, 0.6667, 0.0678], ["C", 0.5, 0.1667, 0.0678], ["C", 0.6667, 0.5, 0.0678], ["C", 0.8333, 0.8333, 0.0678], ["C", 0.6667, 1.0, 0.0678], ["C", 0.8333, 0.3333, 0.0678], ["C", 0.0, 0.6667, 0.0678], ["C", 0.0, 0.1667, 0.0678], ["Si", 0.1667, 0.5, 0.1087], ["Si", 0.3333, 0.8333, 0.1087], ["Si", 0.1667, 1.0, 0.1087], ["Si", 0.3333, 0.3333, 0.1087], ["Si", 0.5, 0.6667, 0.1087], ["Si", 0.5, 0.1667, 0.1087], ["Si", 0.6667, 0.5, 0.1087], ["Si", 0.8333, 0.8333, 0.1087], ["Si", 0.6667, 1.0, 0.1087], ["Si", 0.8333, 0.3333, 0.1087], ["Si", 0.0, 0.6667, 0.1087], ["Si", 0.0, 0.1667, 0.1087], ["C", 0.1667, 0.6667, 0.1223], ["C", 0.3333, 0.0, 0.1223], ["C", 0.1667, 0.1667, 0.1223], ["C", 0.3333, 0.5, 0.1223], ["C", 0.5, 0.8333, 0.1223], ["C", 0.5, 0.3333, 0.1223], ["C", 0.6667, 0.6667, 0.1223], ["C", 0.8333, 0.0, 0.1223], ["C", 0.6667, 0.1667, 0.1223], ["C", 0.8333, 0.5, 0.1223], ["C", 0.0, 0.8333, 0.1223], ["C", 0.0, 0.3333, 0.1223], ["Si", 0.1667, 0.6667, 0.163], ["Si", 0.3333, 0.0, 0.163], ["Si", 0.1667, 0.1667, 0.163], ["Si", 0.3333, 0.5, 0.163], ["Si", 0.5, 0.8333, 0.163], ["Si", 0.5, 0.3333, 0.163], ["Si", 0.6667, 0.6667, 0.163], ["Si", 0.8333, 0.0, 0.163], ["Si", 0.6667, 0.1667, 0.163], ["Si", 0.8333, 0.5, 0.163], ["Si", 0.0, 0.8333, 0.163], ["Si", 0.0, 0.3333, 0.163], ["C", 1.0, 0.5, 0.1765], ["C", 0.1667, 0.8333, 0.1765], ["C", 0.0, 0.0, 0.1765], ["C", 0.1667, 0.3333, 0.1765], ["C", 0.3333, 0.6667, 0.1765], ["C", 0.3333, 0.1667, 0.1765], ["C", 0.5, 0.5, 0.1765], ["C", 0.6667, 0.8333, 0.1765], ["C", 0.5, 1.0, 0.1765], ["C", 0.6667, 0.3333, 0.1765], ["C", 0.8333, 0.6667, 0.1765], ["C", 0.8333, 0.1667, 0.1765], ["Si", 1.0, 0.5, 0.2173], ["Si", 0.1667, 0.8333, 0.2173], ["Si", 0.0, 0.0, 0.2173], ["Si", 0.1667, 0.3333, 0.2173], ["Si", 0.3333, 0.6667, 0.2173], ["Si", 0.3333, 0.1667, 0.2173], ["Si", 0.5, 0.5, 0.2173], ["Si", 0.6667, 0.8333, 0.2173], ["Si", 0.5, 1.0, 0.2173], ["Si", 0.6667, 0.3333, 0.2173], ["Si", 0.8333, 0.6667, 0.2173], ["Si", 0.8333, 0.1667, 0.2173], ["C", 0.1667, 0.6667, 0.2309], ["C", 0.3333, 0.0, 0.2309], ["C", 0.1667, 0.1667, 0.2309], ["C", 0.3333, 0.5, 0.2309], ["C", 0.5, 0.8333, 0.2309], ["C", 0.5, 0.3333, 0.2309], ["C", 0.6667, 0.6667, 0.2309], ["C", 0.8333, 0.0, 0.2309], ["C", 0.6667, 0.1667, 0.2309], ["C", 0.8333, 0.5, 0.2309], ["C", 0.0, 0.8333, 0.2309], ["C", 0.0, 0.3333, 0.2309], ["H", 0.1667, 0.6667, 0.254], ["H", 0.3333, 0.0, 0.254], ["H", 0.1667, 0.1667, 0.254], ["H", 0.3333, 0.5, 0.254], ["H", 0.5, 0.8333, 0.254], ["H", 0.5, 0.3333, 0.254], ["H", 0.6667, 0.6667, 0.254], ["H", 0.8333, 0.0, 0.254], ["H", 0.6667, 0.1667, 0.254], ["H", 0.8333, 0.5, 0.254], ["H", 0.0, 0.8333, 0.254], ["H", 0.0, 0.3333, 0.254], ["O", 0.7948, 0.3777, 0.7993], ["O", 0.4168, 0.5471, 0.9081], ["Dy", 0.0126, 0.6229, 0.7977], ["Dy", 0.8786, 0.6517, 0.7195], ["Al", 0.3881, 0.9678, 0.7698], ["O", 0.1039, 0.3446, 0.9127], ["O", 0.9431, 0.8417, 0.7473], ["Dy", 0.6105, 0.3548, 0.7729], ["Dy", 0.216, 0.6284, 0.7189], ["O", 0.5691, 0.0015, 0.7788], ["O", 0.8444, 0.6808, 0.6296], ["O", 0.3074, 0.1633, 0.963], ["Al", 0.9964, 0.3506, 0.9429], ["Al", 0.156, 0.9934, 0.9497], ["O", 0.4044, 0.6516, 0.6939], ["Dy", 0.8926, 0.3549, 0.7261], ["O", 0.5482, 0.9922, 0.6886], ["Dy", 0.718, 0.4436, 0.8397], ["O", 0.7036, 0.6524, 0.688], ["Al", 0.665, 0.509, 0.9457], ["O", 0.5014, 0.5053, 0.9633], ["O", 0.5654, 0.9028, 0.854], ["O", 0.3829, 0.3354, 0.871], ["O", 0.2587, 0.7926, 0.6815], ["O", 0.2226, 0.737, 0.8963], ["Dy", 0.6976, 0.8081, 0.8436], ["O", 0.5076, 0.9946, 0.6275], ["O", 0.53, 0.672, 0.8139], ["O", 0.5268, 0.1719, 0.8459], ["O", 0.0044, 0.8539, 0.6901], ["O", 0.5397, 0.078, 0.8982], ["Dy", 0.3815, 0.7007, 0.8779], ["O", 0.1699, 0.2093, 0.6745], ["O", 0.1886, 0.9831, 0.9132], ["O", 0.9016, 0.2037, 0.7602], ["O", 0.5146, 0.8134, 0.9152], ["Al", 0.6145, 0.085, 0.8633], ["O", 0.6744, 0.6379, 0.9186], ["O", 0.8352, 0.9689, 0.7041], ["Al", 0.3728, 0.9467, 0.7005], ["O", 0.635, 0.337, 0.6814], ["O", 0.1325, 0.1259, 0.7311], ["O", 0.1099, 0.3928, 0.7155], ["O", 0.3332, 0.1734, 0.6259], ["O", 0.635, 0.585, 0.8605], ["O", 0.615, 0.7968, 0.7495], ["Dy", 0.4398, 0.7461, 0.7821], ["O", 0.1593, 0.3166, 0.6253], ["Dy", 0.6436, 0.4957, 0.6515], ["Dy", 0.1513, 0.3047, 0.7586], ["O", 0.3931, 0.1298, 0.7749], ["O", 0.6555, 0.817, 0.9642], ["Dy", 0.6688, 0.2029, 0.9353], ["O", 0.3458, 0.6712, 0.9637], ["O", 0.006, 0.5021, 0.6293], ["O", 0.2652, 0.8096, 0.7904], ["O", 0.8692, 0.3502, 0.9145], ["O", 0.8437, 0.196, 0.9632], ["O", 0.9598, 0.5707, 0.8542], ["O", 0.1445, 0.3352, 0.9663], ["Al", 0.5572, 0.6996, 0.9357], ["O", 0.6866, 0.561, 0.7499], ["O", 0.7993, 0.2035, 0.8516], ["Dy", 0.5233, 0.5934, 0.722], ["O", 0.6713, 0.3397, 0.6252], ["O", 0.8455, 0.668, 0.8101], ["Dy", 0.0563, 0.7037, 0.656], ["Al", 0.1814, 0.1721, 0.6387], ["Dy", 0.3705, 0.4497, 0.8316], ["Al", 0.5441, 0.4985, 0.8931], ["Dy", 0.3797, 0.1414, 0.886], ["O", 0.2217, 0.2733, 0.8024], ["O", 0.1753, 0.8513, 0.9652], ["Dy", 0.6679, 0.176, 0.6551], ["O", 0.2241, 0.5128, 0.8519], ["O", 0.0096, 0.9984, 0.9641], ["Al", 0.529, 0.2604, 0.7106], ["O", 0.8486, 0.1849, 0.6288], ["O", 0.5045, 0.0198, 0.9646], ["Dy", 0.0003, 0.3916, 0.8752], ["O", 0.805, 0.9498, 0.8085], ["O", 0.3088, 0.6464, 0.6255], ["O", 0.5197, 0.3759, 0.8123], ["O", 0.3204, 0.5508, 0.7559], ["Dy", 0.035, 0.3456, 0.6623], ["O", 0.6629, 0.3565, 0.9656], ["O", 0.4861, 0.4996, 0.626], ["Dy", 0.7776, 0.1428, 0.8017], ["Dy", 0.7756, 0.7712, 0.7783], ["Dy", 0.0817, 0.7948, 0.8777], ["Dy", 0.3276, 0.1444, 0.8175], ["Dy", 0.4518, 0.7893, 0.6552], ["O", 0.8158, 0.6432, 0.9652], ["Dy", 0.2889, 0.3503, 0.9329], ["O", 0.2131, 0.9808, 0.8525], ["O", 0.3605, 0.1036, 0.7002], ["O", 0.0107, 0.495, 0.9645], ["Dy", 0.6776, 0.0081, 0.728], ["O", 0.4241, 0.3468, 0.7198], ["O", 0.9857, 0.549, 0.6937], ["Al", 0.2624, 0.2003, 0.7041], ["O", 0.1793, 0.8502, 0.6247], ["O", 0.8393, 0.2266, 0.6875], ["O", 0.6419, 0.2386, 0.7353], ["O", 0.6628, 0.8321, 0.63], ["Al", 0.9847, 0.9631, 0.7188], ["O", 0.3709, 0.8839, 0.7358], ["O", 0.9957, 0.5723, 0.7517], ["Dy", 0.8378, 0.8691, 0.6615], ["O", 0.0148, 0.0127, 0.6278], ["O", 0.5509, 0.3621, 0.9158], ["Dy", 0.3493, 0.8393, 0.9371]]}, "structure_after_r2scan": {"lattice_angstrom": [[9.228, 5.328, 0.0], [-9.228, 5.328, 0.0], [0.0, 0.0, 46.342]], "sites_fractional": [["Si", 0.9999, 0.4984, 0.5924], ["Si", 0.1693, 0.8388, 0.5904], ["Si", 0.0002, 0.9991, 0.5907], ["Si", 0.1659, 0.3312, 0.5907], ["Si", 0.3235, 0.6618, 0.5915], ["Si", 0.3388, 0.1675, 0.5905], ["Si", 0.4962, 0.5013, 0.5918], ["Si", 0.6669, 0.8315, 0.593], ["Si", 0.4994, 0.9942, 0.5926], ["Si", 0.6658, 0.33, 0.5905], ["Si", 0.8354, 0.6668, 0.5923], ["Si", 0.8356, 0.1689, 0.5927], ["C", 0.1624, 0.6668, 0.5775], ["C", 0.3382, 0.0015, 0.5774], ["C", 0.1676, 0.1651, 0.5774], ["C", 0.33, 0.4986, 0.5778], ["C", 0.4983, 0.8278, 0.579], ["C", 0.5018, 0.3361, 0.5777], ["C", 0.668, 0.6667, 0.5788], ["C", 0.8326, 1.0, 0.5792], ["C", 0.6666, 0.1631, 0.5784], ["C", 0.8337, 0.4994, 0.5787], ["C", 0.9985, 0.833, 0.5778], ["C", 0.0005, 0.3332, 0.5781], ["Si", 0.1656, 0.6663, 0.5371], ["Si", 0.3348, 0.0004, 0.537], ["Si", 0.1668, 0.1662, 0.5368], ["Si", 0.3327, 0.4996, 0.5371], ["Si", 0.4997, 0.8321, 0.5377], ["Si", 0.5003, 0.3339, 0.5371], ["Si", 0.667, 0.6667, 0.5375], ["Si", 0.8327, 0.9998, 0.5376], ["Si", 0.6665, 0.1655, 0.5374], ["Si", 0.8338, 0.5004, 0.5374], ["Si", 0.9991, 0.8328, 0.537], ["Si", 0.0, 0.3335, 0.5372], ["C", 0.1667, 0.5, 0.5235], ["C", 0.3333, 0.8333, 0.5235], ["C", 0.1667, 1.0, 0.5235], ["C", 0.3333, 0.3333, 0.5235], ["C", 0.5, 0.6667, 0.5235], ["C", 0.5, 0.1667, 0.5235], ["C", 0.6667, 0.5, 0.5235], ["C", 0.8333, 0.8333, 0.5235], ["C", 0.6667, 1.0, 0.5235], ["C", 0.8333, 0.3333, 0.5235], ["C", 0.0, 0.6667, 0.5235], ["C", 0.0, 0.1667, 0.5235], ["Si", 0.1667, 0.5, 0.4827], ["Si", 0.3333, 0.8333, 0.4827], ["Si", 0.1667, 1.0, 0.4827], ["Si", 0.3333, 0.3333, 0.4827], ["Si", 0.5, 0.6667, 0.4827], ["Si", 0.5, 0.1667, 0.4827], ["Si", 0.6667, 0.5, 0.4827], ["Si", 0.8333, 0.8333, 0.4827], ["Si", 0.6667, 1.0, 0.4827], ["Si", 0.8333, 0.3333, 0.4827], ["Si", 0.0, 0.6667, 0.4827], ["Si", 0.0, 0.1667, 0.4827], ["C", 0.1667, 0.6667, 0.4691], ["C", 0.3333, 0.0, 0.4691], ["C", 0.1667, 0.1667, 0.4691], ["C", 0.3333, 0.5, 0.4691], ["C", 0.5, 0.8333, 0.4691], ["C", 0.5, 0.3333, 0.4691], ["C", 0.6667, 0.6667, 0.4691], ["C", 0.8333, 0.0, 0.4691], ["C", 0.6667, 0.1667, 0.4691], ["C", 0.8333, 0.5, 0.4691], ["C", 0.0, 0.8333, 0.4691], ["C", 0.0, 0.3333, 0.4691], ["Si", 0.1667, 0.6667, 0.4283], ["Si", 0.3333, 0.0, 0.4283], ["Si", 0.1667, 0.1667, 0.4283], ["Si", 0.3333, 0.5, 0.4283], ["Si", 0.5, 0.8333, 0.4283], ["Si", 0.5, 0.3333, 0.4283], ["Si", 0.6667, 0.6667, 0.4283], ["Si", 0.8333, 0.0, 0.4283], ["Si", 0.6667, 0.1667, 0.4283], ["Si", 0.8333, 0.5, 0.4283], ["Si", 0.0, 0.8333, 0.4283], ["Si", 0.0, 0.3333, 0.4283], ["C", 1.0, 0.5, 0.4149], ["C", 0.1667, 0.8333, 0.4149], ["C", 0.0, 0.0, 0.4149], ["C", 0.1667, 0.3333, 0.4149], ["C", 0.3333, 0.6667, 0.4149], ["C", 0.3333, 0.1667, 0.4149], ["C", 0.5, 0.5, 0.4149], ["C", 0.6667, 0.8333, 0.4149], ["C", 0.5, 1.0, 0.4149], ["C", 0.6667, 0.3333, 0.4149], ["C", 0.8333, 0.6667, 0.4149], ["C", 0.8333, 0.1667, 0.4149], ["Si", 1.0, 0.5, 0.374], ["Si", 0.1667, 0.8333, 0.374], ["Si", 0.0, 0.0, 0.374], ["Si", 0.1667, 0.3333, 0.374], ["Si", 0.3333, 0.6667, 0.374], ["Si", 0.3333, 0.1667, 0.374], ["Si", 0.5, 0.5, 0.374], ["Si", 0.6667, 0.8333, 0.374], ["Si", 0.5, 1.0, 0.374], ["Si", 0.6667, 0.3333, 0.374], ["Si", 0.8333, 0.6667, 0.374], ["Si", 0.8333, 0.1667, 0.374], ["C", 0.1667, 0.6667, 0.3604], ["C", 0.3333, 0.0, 0.3604], ["C", 0.1667, 0.1667, 0.3604], ["C", 0.3333, 0.5, 0.3604], ["C", 0.5, 0.8333, 0.3604], ["C", 0.5, 0.3333, 0.3604], ["C", 0.6667, 0.6667, 0.3604], ["C", 0.8333, 0.0, 0.3604], ["C", 0.6667, 0.1667, 0.3604], ["C", 0.8333, 0.5, 0.3604], ["C", 0.0, 0.8333, 0.3604], ["C", 0.0, 0.3333, 0.3604], ["H", 0.1667, 0.6667, 0.3373], ["H", 0.3333, 0.0, 0.3373], ["H", 0.1667, 0.1667, 0.3373], ["H", 0.3333, 0.5, 0.3373], ["H", 0.5, 0.8333, 0.3373], ["H", 0.5, 0.3333, 0.3373], ["H", 0.6667, 0.6667, 0.3373], ["H", 0.8333, 0.0, 0.3373], ["H", 0.6667, 0.1667, 0.3373], ["H", 0.8333, 0.5, 0.3373], ["H", 0.0, 0.8333, 0.3373], ["H", 0.0, 0.3333, 0.3373], ["Si", 0.0035, 0.5005, 0.9988], ["Si", 0.1671, 0.8326, 0.0009], ["Si", 0.9996, 0.9985, 0.9988], ["Si", 0.1632, 0.333, 0.0008], ["Si", 0.339, 0.6677, 0.9998], ["Si", 0.3294, 0.1672, 0.9988], ["Si", 0.4979, 0.5023, 0.0011], ["Si", 0.6685, 0.8356, 1.0], ["Si", 0.5003, 0.0014, 0.9997], ["Si", 0.6676, 0.338, 0.0006], ["Si", 0.831, 0.6628, 0.9993], ["Si", 0.8377, 0.1713, 0.9993], ["C", 0.1701, 0.6675, 0.0126], ["C", 0.3337, 0.0027, 0.0131], ["C", 0.1653, 0.1666, 0.0133], ["C", 0.332, 0.4994, 0.0137], ["C", 0.5017, 0.8361, 0.0137], ["C", 0.4975, 0.3337, 0.0127], ["C", 0.6662, 0.6672, 0.0137], ["C", 0.8354, 0.0027, 0.0124], ["C", 0.6679, 0.1691, 0.0124], ["C", 0.8361, 0.5002, 0.0135], ["C", 0.9984, 0.8312, 0.013], ["C", 0.0, 0.3347, 0.0143], ["Si", 0.167, 0.6666, 0.0539], ["Si", 0.3334, 0.0007, 0.0541], ["Si", 0.1662, 0.1663, 0.0541], ["Si", 0.3331, 0.4999, 0.0545], ["Si", 0.5001, 0.8339, 0.0543], ["Si", 0.4989, 0.333, 0.0542], ["Si", 0.6665, 0.6667, 0.0543], ["Si", 0.8341, 0.0008, 0.0538], ["Si", 0.6672, 0.1671, 0.0539], ["Si", 0.8343, 0.5, 0.0541], ["Si", 0.9992, 0.8325, 0.054], ["Si", 0.9995, 0.3332, 0.0544], ["C", 0.1667, 0.5, 0.0678], ["C", 0.3333, 0.8333, 0.0678], ["C", 0.1667, 1.0, 0.0678], ["C", 0.3333, 0.3333, 0.0678], ["C", 0.5, 0.6667, 0.0678], ["C", 0.5, 0.1667, 0.0678], ["C", 0.6667, 0.5, 0.0678], ["C", 0.8333, 0.8333, 0.0678], ["C", 0.6667, 1.0, 0.0678], ["C", 0.8333, 0.3333, 0.0678], ["C", 0.0, 0.6667, 0.0678], ["C", 0.0, 0.1667, 0.0678], ["Si", 0.1667, 0.5, 0.1087], ["Si", 0.3333, 0.8333, 0.1087], ["Si", 0.1667, 1.0, 0.1087], ["Si", 0.3333, 0.3333, 0.1087], ["Si", 0.5, 0.6667, 0.1087], ["Si", 0.5, 0.1667, 0.1087], ["Si", 0.6667, 0.5, 0.1087], ["Si", 0.8333, 0.8333, 0.1087], ["Si", 0.6667, 1.0, 0.1087], ["Si", 0.8333, 0.3333, 0.1087], ["Si", 0.0, 0.6667, 0.1087], ["Si", 0.0, 0.1667, 0.1087], ["C", 0.1667, 0.6667, 0.1223], ["C", 0.3333, 0.0, 0.1223], ["C", 0.1667, 0.1667, 0.1223], ["C", 0.3333, 0.5, 0.1223], ["C", 0.5, 0.8333, 0.1223], ["C", 0.5, 0.3333, 0.1223], ["C", 0.6667, 0.6667, 0.1223], ["C", 0.8333, 0.0, 0.1223], ["C", 0.6667, 0.1667, 0.1223], ["C", 0.8333, 0.5, 0.1223], ["C", 0.0, 0.8333, 0.1223], ["C", 0.0, 0.3333, 0.1223], ["Si", 0.1667, 0.6667, 0.163], ["Si", 0.3333, 0.0, 0.163], ["Si", 0.1667, 0.1667, 0.163], ["Si", 0.3333, 0.5, 0.163], ["Si", 0.5, 0.8333, 0.163], ["Si", 0.5, 0.3333, 0.163], ["Si", 0.6667, 0.6667, 0.163], ["Si", 0.8333, 0.0, 0.163], ["Si", 0.6667, 0.1667, 0.163], ["Si", 0.8333, 0.5, 0.163], ["Si", 0.0, 0.8333, 0.163], ["Si", 0.0, 0.3333, 0.163], ["C", 1.0, 0.5, 0.1765], ["C", 0.1667, 0.8333, 0.1765], ["C", 0.0, 0.0, 0.1765], ["C", 0.1667, 0.3333, 0.1765], ["C", 0.3333, 0.6667, 0.1765], ["C", 0.3333, 0.1667, 0.1765], ["C", 0.5, 0.5, 0.1765], ["C", 0.6667, 0.8333, 0.1765], ["C", 0.5, 1.0, 0.1765], ["C", 0.6667, 0.3333, 0.1765], ["C", 0.8333, 0.6667, 0.1765], ["C", 0.8333, 0.1667, 0.1765], ["Si", 1.0, 0.5, 0.2173], ["Si", 0.1667, 0.8333, 0.2173], ["Si", 0.0, 0.0, 0.2173], ["Si", 0.1667, 0.3333, 0.2173], ["Si", 0.3333, 0.6667, 0.2173], ["Si", 0.3333, 0.1667, 0.2173], ["Si", 0.5, 0.5, 0.2173], ["Si", 0.6667, 0.8333, 0.2173], ["Si", 0.5, 1.0, 0.2173], ["Si", 0.6667, 0.3333, 0.2173], ["Si", 0.8333, 0.6667, 0.2173], ["Si", 0.8333, 0.1667, 0.2173], ["C", 0.1667, 0.6667, 0.2309], ["C", 0.3333, 0.0, 0.2309], ["C", 0.1667, 0.1667, 0.2309], ["C", 0.3333, 0.5, 0.2309], ["C", 0.5, 0.8333, 0.2309], ["C", 0.5, 0.3333, 0.2309], ["C", 0.6667, 0.6667, 0.2309], ["C", 0.8333, 0.0, 0.2309], ["C", 0.6667, 0.1667, 0.2309], ["C", 0.8333, 0.5, 0.2309], ["C", 0.0, 0.8333, 0.2309], ["C", 0.0, 0.3333, 0.2309], ["H", 0.1667, 0.6667, 0.254], ["H", 0.3333, 0.0, 0.254], ["H", 0.1667, 0.1667, 0.254], ["H", 0.3333, 0.5, 0.254], ["H", 0.5, 0.8333, 0.254], ["H", 0.5, 0.3333, 0.254], ["H", 0.6667, 0.6667, 0.254], ["H", 0.8333, 0.0, 0.254], ["H", 0.6667, 0.1667, 0.254], ["H", 0.8333, 0.5, 0.254], ["H", 0.0, 0.8333, 0.254], ["H", 0.0, 0.3333, 0.254], ["O", 0.8056, 0.3399, 0.7989], ["O", 0.3966, 0.4917, 0.8878], ["Dy", 0.022, 0.5797, 0.7965], ["Dy", 0.8745, 0.61, 0.7154], ["Al", 0.3997, 0.9391, 0.7704], ["O", 0.112, 0.3483, 0.9126], ["O", 0.9486, 0.8004, 0.7442], ["Dy", 0.6193, 0.325, 0.7741], ["Dy", 0.2224, 0.6004, 0.7187], ["O", 0.5784, 0.9672, 0.7796], ["O", 0.8398, 0.6687, 0.6292], ["O", 0.3085, 0.1595, 0.9622], ["Al", 0.0022, 0.3483, 0.943], ["Al", 0.1594, 0.9865, 0.9493], ["O", 0.4031, 0.6139, 0.6926], ["Dy", 0.8987, 0.3243, 0.7266], ["O", 0.5647, 0.9582, 0.6876], ["Dy", 0.7223, 0.418, 0.8385], ["O", 0.706, 0.6374, 0.6877], ["Al", 0.657, 0.5007, 0.9467], ["O", 0.4966, 0.5058, 0.9636], ["O", 0.5756, 0.8865, 0.8551], ["O", 0.3334, 0.2414, 0.8591], ["O", 0.2742, 0.7729, 0.6819], ["O", 0.2145, 0.7074, 0.8961], ["Dy", 0.6965, 0.7819, 0.8437], ["O", 0.5056, 0.9815, 0.628], ["O", 0.5086, 0.641, 0.8202], ["O", 0.5458, 0.1606, 0.8472], ["O", 0.0089, 0.8183, 0.6876], ["O", 0.5491, 0.0557, 0.8995], ["Dy", 0.3724, 0.679, 0.873], ["O", 0.1755, 0.1729, 0.6753], ["O", 0.1898, 0.9644, 0.913], ["O", 0.9036, 0.1644, 0.7589], ["O", 0.4835, 0.7547, 0.9144], ["Al", 0.627, 0.0681, 0.8643], ["O", 0.6512, 0.6289, 0.9214], ["O", 0.8515, 0.9456, 0.704], ["Al", 0.3949, 0.9255, 0.7003], ["O", 0.6728, 0.3498, 0.6847], ["O", 0.1492, 0.085, 0.7303], ["O", 0.114, 0.3627, 0.7164], ["O", 0.3372, 0.1756, 0.6257], ["O", 0.6778, 0.5758, 0.8624], ["O", 0.6239, 0.7637, 0.7498], ["Dy", 0.4481, 0.7126, 0.7825], ["O", 0.1593, 0.311, 0.6266], ["Dy", 0.6441, 0.4842, 0.6511], ["Dy", 0.1564, 0.2662, 0.7563], ["O", 0.4086, 0.1023, 0.7767], ["O", 0.6667, 0.8335, 0.9652], ["Dy", 0.6726, 0.1905, 0.9365], ["O", 0.3626, 0.6688, 0.9644], ["O", 0.0004, 0.4923, 0.6283], ["O", 0.2736, 0.7725, 0.7889], ["O", 0.8689, 0.3367, 0.9148], ["O", 0.8493, 0.1921, 0.9635], ["O", 0.9549, 0.5468, 0.8554], ["O", 0.1542, 0.3364, 0.9654], ["Al", 0.5527, 0.6982, 0.9424], ["O", 0.6914, 0.5244, 0.7477], ["O", 0.8114, 0.177, 0.8521], ["Dy", 0.5248, 0.5632, 0.722], ["O", 0.664, 0.3239, 0.6259], ["O", 0.8496, 0.6193, 0.806], ["Dy", 0.0833, 0.6947, 0.6549], ["Al", 0.1806, 0.1629, 0.6387], ["Dy", 0.342, 0.41, 0.8334], ["Al", 0.567, 0.5062, 0.8924], ["Dy", 0.3826, 0.1131, 0.8856], ["O", 0.2153, 0.2402, 0.8008], ["O", 0.1777, 0.8447, 0.965], ["Dy", 0.6633, 0.1579, 0.6556], ["O", 0.1979, 0.4927, 0.846], ["O", 0.0137, 0.9939, 0.9637], ["Al", 0.551, 0.2494, 0.711], ["O", 0.8439, 0.1819, 0.6285], ["O", 0.5006, 0.0057, 0.9639], ["Dy", 0.9966, 0.3755, 0.8745], ["O", 0.8059, 0.9074, 0.8072], ["O", 0.2962, 0.6505, 0.6263], ["O", 0.5248, 0.3604, 0.8114], ["O", 0.3292, 0.5206, 0.7552], ["Dy", 0.0235, 0.3399, 0.661], ["O", 0.6576, 0.3489, 0.9647], ["O", 0.4921, 0.5108, 0.6269], ["Dy", 0.7844, 0.1085, 0.8017], ["Dy", 0.79, 0.7365, 0.7762], ["Dy", 0.0789, 0.7689, 0.8774], ["Dy", 0.3313, 0.122, 0.8191], ["Dy", 0.4647, 0.7602, 0.6552], ["O", 0.8098, 0.6374, 0.9649], ["Dy", 0.2969, 0.3501, 0.9308], ["O", 0.2336, 0.9396, 0.8524], ["O", 0.3942, 0.0892, 0.6968], ["O", 0.016, 0.4942, 0.964], ["Dy", 0.6925, 0.9798, 0.7279], ["O", 0.4306, 0.3185, 0.7193], ["O", 0.0067, 0.5189, 0.6911], ["Al", 0.2775, 0.1663, 0.7029], ["O", 0.1719, 0.8559, 0.6247], ["O", 0.838, 0.2009, 0.6873], ["O", 0.6487, 0.2065, 0.7355], ["O", 0.6731, 0.8298, 0.6294], ["Al", 0.9973, 0.9286, 0.7167], ["O", 0.3878, 0.8626, 0.7356], ["O", 0.0019, 0.5418, 0.75], ["Dy", 0.8481, 0.853, 0.6599], ["O", 0.0119, 0.0093, 0.6271], ["O", 0.5395, 0.3541, 0.9139], ["Dy", 0.3433, 0.8222, 0.9358]]}, "definitions": "The barrier for holes is the channel's valence edge less the insulator's, and that for electrons is the insulator's conduction edge less the channel's. By our own rule, the glass's valence edge passes over one filled level for every 20 anions, which in oxides usually puts it 0.2 to 0.7 eV under the highest, and with nitrogen can put it further. Its conduction edge passes over up to as many empty levels that are spread over fewer than ten atoms.", "run_times": ["r²SCAN and HSE06 on the channel's crystal in our DFT code (8 atoms): 8 s on 16 vCPUs (Intel Xeon).", "melt, quench and vibrations of the glass with PET-MAD, 6 runs (100 atoms): 2,122 to 2,897 s each on 4 vCPUs (AMD EPYC).", "r²SCAN relaxation of the glass in our DFT code, 6 runs (100 atoms): 100 to 454 s each on 16 vCPUs (AMD EPYC, Intel Xeon).", "levels of the glass in our DFT code, once with HSE06 and twice with dielectric-dependent PBE0, 6 runs (100 atoms): 165 to 415 s each on 16 vCPUs (AMD EPYC, Intel Xeon).", "melt and quench of the insulator on the channel with PET-MAD, 10 runs (280 atoms): 1,299 to 1,603 s each on 16 vCPUs (AMD EPYC).", "r²SCAN relaxation of the stack in our DFT code, 10 runs (376 atoms): 201 to 516 s each on 16 vCPUs (AMD EPYC, Intel Xeon)."]}